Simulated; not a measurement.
{"formula": "FrBiHgTe3", "space_group": "Cmcm", "property": "Bader charges", "method": {"name": "r²SCAN+rVV10, with Bader's analysis of the density", "program": "our DFT code", "known_error": "In our tests on over 100 crystals, our DFT code's and VASP's mean charges of an element differed by 0.01 e in the median, and by about 0.3 e at most, in perchlorates, where our DFT code's match a calculation with all the electrons."}, "notes": ["Sites are numbered by element in the order of the structure's list, and are given only where an element's atoms differ by 0.05 e or more.", "A Bader charge is not an oxidation state: in a salt it's usually smaller, and in an alloy it also counts how the atoms share the space.", "Our own script averages the atoms' charges, and gives any maximum of the density on a bond between two like atoms of a non-metal or metalloid to those atoms.", "The values leave out spin–orbit coupling.", "The remaining notes are on the crystal's structure and ground state.", "Nearly all the compounds of Fr from which the hull is built are copies of like elements' compounds, so a missing competing phase is likelier than usual.", "The ground state's two gaps alone don't show whether spin–orbit coupling has inverted the bands.", "Without spin–orbit coupling, the gap in r²SCAN+rVV10 of a compound of Pb, Bi or Po can be far wider than the real one, as it is in PbTe and Bi₂Te₃.", "With spin–orbit coupling a gap in r²SCAN+rVV10 is usually too narrow, unless the bands are inverted, so it needn't be nearer the real one than the gap without."], "structure": {"cell": {"a": 4.581, "b": 16.773, "c": 11.904}, "sites": [["Fr", "4c", 0, 0.2516, 0.25], ["Bi", "4a", 0, 0, 0], ["Hg", "4c", 0, 0.5493, 0.25], ["Te", "4c", 0, 0.9403, 0.25], ["Te", "8f", 0, 0.3733, 0.5404]], "relaxed_in": "r²SCAN+rVV10", "starting_structure": "a guess, made by putting other elements into another crystal's structure, with its cell estimated from like compounds, by learned potentials and a fit to DFT's volumes"}, "values": {"mean_charges_e": {"Fr": 0.78, "Bi": 0.88, "Hg": 0.08, "Te": -0.58}, "charges_of_unlike_sites_e": {"Te1": -0.53, "Te2": -0.61}, "mean_basin_volumes_Å3": {"Fr": 43.4, "Bi": 25.9, "Hg": 26.8, "Te": 44.2}}, "ground_state": {"method": "r²SCAN+rVV10", "program": "our DFT code", "energy_above_hull_meV_per_atom": 0, "magnetic_order": "none"}, "run_times": {"this_property": ["Our DFT code, r²SCAN+rVV10 single point with Bader charges (12 atoms, 96 k-points): 83 s on 4 vCPUs (Intel Xeon)."]}}